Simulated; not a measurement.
{"formula": "Sc5Co4Ni", "space_group": "P4/mmm", "property": "Bader charges", "method": {"name": "r²SCAN, with Bader's analysis of the density", "program": "our DFT code", "known_error": "In our tests on over 100 crystals, our DFT code's and VASP's mean charges of an element differed by 0.01 e in the median, and by about 0.3 e at most, in perchlorates, where our DFT code's match a calculation with all the electrons."}, "notes": ["A Bader charge is not an oxidation state: in a salt it's usually smaller, and in an alloy it also counts how the atoms share the space.", "Our own script averages the atoms' charges, and gives any maximum of the density on a bond between two like atoms of a non-metal or metalloid to those atoms.", "Electrons between the atoms, as in an electride, count as an atom's unless the density has a maximum there.", "The remaining notes are on the crystal's structure and ground state.", "r²SCAN puts the magnetic metals Cr, Fe and Co too low in energy beside many of their compounds, so one that has been made can seem unstable, most of all where that element is among its competing phases.", "r²SCAN can give a metal moments that are too large, or that the real one lacks, and can choose the wrong order."], "structure": {"cell": {"a": 3.146, "c": 15.666}, "sites": [["Sc", "1a", 0, 0, 0], ["Sc", "2g", 0, 0, 0.1996], ["Sc", "2g", 0, 0, 0.3984], ["Co", "2h", 0.5, 0.5, 0.1005], ["Co", "2h", 0.5, 0.5, 0.3024], ["Ni", "1d", 0.5, 0.5, 0.5]], "relaxed_in": "r²SCAN", "starting_structure": "a calculated one from the Open Quantum Materials Database"}, "values": {"mean_charges_e": {"Sc": 1.43, "Co": -1.44, "Ni": -1.41}, "mean_basin_volumes_Å3": {"Sc": 10.8, "Co": 20.3, "Ni": 20.2}}, "ground_state": {"method": "r²SCAN", "program": "our DFT code", "energy_above_hull_meV_per_atom": 4, "magnetic_order": "ferromagnetic"}, "run_times": {"this_property": ["Our DFT code, r²SCAN single point with Bader charges (10 atoms, 576 k-points, spin-polarised): 2.2 min on 4 vCPUs (AMD EPYC)."]}}